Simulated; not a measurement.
{"formula": "SrCa3Te4", "space_group": "Cmmm", "property": "lattice thermal conductivity", "of": {"temperature_K": 300}, "method": {"name": "the phonons' Boltzmann equation with three-phonon, four-phonon and isotope scattering, and wave-like tunnelling between branches, on forces from r²SCAN+rVV10", "program": "The DFT code, phono3py 4.13 and FourPhonon 1.3, with our own scripts for the force constants", "known_error": "In our test of r²SCAN near 300 K on 44 crystals that are bonded in three dimensions, it lay typically 13% above single crystals' measured values and 50% above polycrystals', and one in ten was off by a factor of 2."}, "notes": ["Sr and Ca are ordered here on sites with like surroundings, over which a real sample may mix them at random. The conductivity is the ordered model's. Scattering by disorder is left out, so the disordered alloy's may be several times lower, above all where it mixes unlike masses.", "The conductivity is a mean over directions, for the perfect lattice as it is at 0 K, whether or not that survives to this temperature.", "The force constants were fitted to the forces in 140 randomly displaced supercells, with Born charges found by perturbation theory with r²SCAN.", "The strongest bonds set the cubic forces' share, which says little of a loosely held atom.", "The carriers' medians are weighted by the heat that each mode carries, and that of the free path needn't be the product of the other two. These medians follow whichever modes still carry the heat, so more scattering can raise them.", "Branches are counted from the lowest at each wavevector.", "The phonons' mesh has 1,530 wavevectors, and a listed mode's share of the heat is that of all its equivalent wavevectors together. The modes nearest Γ also stand for the longer waves that the mesh misses, so their shares, and those of the lowest frequencies, depend on the mesh.", "Tunnelling between branches is in the conductivity, and is left out of the shares of the heat and of the medians.", "An element's sites are numbered in the order in which the structure lists them.", "Wavevectors q are in the reciprocal axes of the conventional cell. After ≡ comes the shortest equivalent one.", "The values leave out spin–orbit coupling.", "The remaining notes are on the crystal's structure and ground state.", "The gap in r²SCAN+rVV10 is typically 20 to 30% too narrow, by our tests.", "With spin–orbit coupling a gap in r²SCAN+rVV10 is usually too narrow, so it needn't be nearer the real one than the gap without."], "structure": {"cell": {"a": 9.095, "b": 12.858, "c": 4.545}, "sites": [["Sr", "2a", 0, 0, 0], ["Ca", "2b", 0.5, 0, 0], ["Ca", "4f", 0.25, 0.25, 0.5], ["Te", "4h", 0.2586, 0, 0.5], ["Te", "4i", 0, 0.2543, 0]], "relaxed_in": "r²SCAN+rVV10", "starting_structure": "a calculated one from the Alexandria database"}, "values": {"conductivity_W_per_m_K": 7.5, "conductivity_by_axis_W_per_m_K": {"a": 7.5, "b": 6.9, "c": 8.1}, "isotopically_pure_conductivity_W_per_m_K": 7.7, "conductivity_in_100_nm_grains_W_per_m_K": 4.2, "conductivity_by_axis_within_one_100_nm_grain_W_per_m_K": {"a": 4.2, "b": 3.9, "c": 4.4}, "frequency_below_which_heat_is_carried_in_100_nm_grains_cm-1": {"50%": 61, "90%": 100}, "percent_of_heat_by_the_lowest_three_branches_in_100_nm_grains": 55, "lattice_thermal_diffusivity_mm2_per_s": 6.2, "isochoric_heat_capacity_MJ_per_m3_K": 1.21, "heat_carriers": {"median_free_path_nm": 50, "median_speed_km_per_s": 2.0, "median_lifetime_ps": 23, "percent_of_heat_capacity_that_carries_half_the_heat": 2.3}, "frequency_below_which_heat_is_carried_cm-1": {"50%": 45, "90%": 90}, "percent_of_heat_by_frequency_cm-1": {"0 to 20": 24, "20 to 40": 21, "40 to 60": 23, "60 to 80": 17, "80 to 100": 9, "100 to 120": 3, "over 120": 3}, "percent_of_heat_by_branch": {"1": 41, "2": 18, "3": 13, "4": 5, "5": 4, "6": 2, "7 to 24": 16}, "modes_that_carry_the_most_heat": [{"branch": 1, "at": "q = (1/9, 1/5, 1/17)", "equivalent_wavevectors": 8, "frequency_cm-1": 16, "speed_km_per_s": 2.0, "lifetime_ps": 520, "percent_of_heat": 3.4}, {"branch": 1, "at": "q = (1/9, 0, 1/17)", "equivalent_wavevectors": 4, "frequency_cm-1": 12, "speed_km_per_s": 2.0, "lifetime_ps": 940, "percent_of_heat": 3.1}, {"branch": 1, "at": "q = (0, 1/5, 0)", "equivalent_wavevectors": 2, "frequency_cm-1": 11, "speed_km_per_s": 2.0, "lifetime_ps": 1200, "percent_of_heat": 2.8}, {"branch": 1, "at": "q = (0, 0, 1/17)", "equivalent_wavevectors": 2, "frequency_cm-1": 9, "speed_km_per_s": 2.1, "lifetime_ps": 1400, "percent_of_heat": 2.8}, {"branch": 1, "at": "q = (1/9, 0, 0)", "equivalent_wavevectors": 2, "frequency_cm-1": 8, "speed_km_per_s": 2.1, "lifetime_ps": 1300, "percent_of_heat": 2.5}, {"branch": 2, "at": "q = (0, 1/5, 0)", "equivalent_wavevectors": 2, "frequency_cm-1": 11, "speed_km_per_s": 2.0, "lifetime_ps": 1000, "percent_of_heat": 2.5}, {"branch": 2, "at": "q = (1/9, 0, 1/17)", "equivalent_wavevectors": 4, "frequency_cm-1": 12, "speed_km_per_s": 2.0, "lifetime_ps": 710, "percent_of_heat": 2.4}, {"branch": 1, "at": "q = (1/9, 2/5, 1/17)", "equivalent_wavevectors": 8, "frequency_cm-1": 24, "speed_km_per_s": 1.9, "lifetime_ps": 240, "percent_of_heat": 1.1}], "heat_capacity_weighted_anharmonic_linewidth_percent_of_frequency": 1.3, "cubic_forces_at_classical_thermal_displacements_percent_of_harmonic": 20, "four_phonon_percent_of_heat_carrying_phonons_scattering": 10, "tunnelling_percent_of_conductivity": 2}, "ground_state": {"method": "r²SCAN+rVV10", "program": "dft", "energy_above_hull_meV_per_atom": 9, "magnetic_order": "none"}, "notes_on_the_results": {"notes": ["The conductivity would be 13% higher without four-phonon scattering, and 1% lower in the relaxation-time approximation.", "Our own correction for the longest sound waves, which phono3py's mesh samples poorly, gives 8% of the conductivity.", "The grains' walls are taken to scatter every phonon. The conductivity in grains includes 0.17 W/(m K) of tunnelling, which was calculated again with the walls' scattering added to the modes' widths. The values by axis within one grain include tunnelling.", "By the fitted force constants, the lowest optical mode at Γ is 55 cm⁻¹, with 73% of its kinetic energy on Te (43% on Te2 and 30% on Te1), 14% on Ca (10% on Ca2) and 13% on Sr; and the lowest mode of the waves that double the cell, at the zone-boundary point q = (1, 0, 0) ≡ (0, 1, 0), is 41 cm⁻¹, moving the atoms mostly along c, with 66% of its kinetic energy on Te (66% on Te1) and 24% on Sr. A mode can be low because its atoms are heavy, so these shares needn't show which atom is held most loosely.", "A separate calculation of its harmonic spectrum, by frozen waves, found no imaginary mode at its own wavevectors."]}, "run_times": {"this_property": ["Drawing of randomly displaced supercells: 2 s on 4 vCPUs (AMD EPYC).", "r²SCAN+rVV10 single point, 114 runs: from 5 s (24 atoms, 12 k-points) to 31 s (40 atoms, 12 k-points) on 16 vCPUs (AMD EPYC), summing to 25 min.", "r²SCAN+rVV10 single point, 30 runs: from 19 s (24 atoms, 8 k-points) to 28 s (32 atoms, 4 k-points) on 4 vCPUs (AMD EPYC), summing to 12 min.", "r²SCAN DFPT permittivity and Born charges with their ground state (8 atoms, 54 k-points, further k-points of its own for the field's response): 34 s on 16 vCPUs (AMD EPYC).", "phono3py and FourPhonon, phonon Boltzmann transport with three-phonon scattering and randomly sampled four-phonon processes, after a fit of force constants to given forces (8 atoms, 1,530 three-phonon q-points): 3.9 min on 16 vCPUs (AMD EPYC).", "Together these used 8.6 vCPU-hours."]}}